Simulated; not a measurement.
{"film": "organosilicate glass (SiCOH) with CH₂ as a quarter of its bridges", "guest": "Sr", "charge": "+2", "method": "Plane-wave PAW DFT in our DFT code, at Γ, in fixed periodic cells with one added atom of the guest. Many starts were proposed by a learned potential, and r²SCAN found every structure here, with a cutoff of 330 eV, coarse grids and a held total spin. Energies are single points at those structures, with a free spin and the program's search for lower electronic states, in r²SCAN, r²SCAN+rVV10 and PBEsol at 570 eV, and in HSE06 and DD-PBE0 at 510 eV. (The cutoffs are smooth, and the program's warnings quote their upper ends, 10% higher.) Another method may prefer another site, spin or path than r²SCAN's. DD-PBE0 is PBE0 with 1/ε∞ of exact exchange, here 0.44. A full shell with a wide gap was tested for a magnetic state only in r²SCAN. There is no spin–orbit coupling, and no thermal or zero-point term. A cell's highest filled and lowest empty Kohn–Sham levels are given where they lie at the guest, shifted for its images, which can put them outside the gap.", "cells": "The film is modelled by 5 periodic cells, with no surface, which were chosen from 12 for a low energy and a wide gap. Each was built from chosen groups, with no dangling bond, by Wooten, Winer and Weaire's bond switching on our own rough springs, at a chosen 1.75 g/cm³, so its chemistry is assumed, and a deposited film has more defects. The learned potential PET-MAD-S 1.6 then relaxed each, with or without a brief anneal, and kept whichever of 50 or more local disturbances lowered it, and r²SCAN+rVV10 relaxed it to zero stress. This record uses 3 of them.", "check_against_measurements": "This film and charge haven't been checked. In the method's main check, which it missed, singly charged ions' barriers in SiO₂ and As₂Se₃ were about a quarter too low. Six looser comparisons were from 56% too low to 31% too high, and four disputed or doubtful measurements were missed by factors of 2 to 9.", "known_errors": "Cells' barriers scatter by a median 21% of their mean. A missed chain leaves a barrier too high, and a missed site too low. Searched twice as hard from another seed, 11 barriers under 2.8 eV moved by a mean of 7% (37% at worst). Higher ones are usually too high: 11 moved by a mean of 12% (39% at worst), mostly downwards. The RPA, at r²SCAN's structures, differed from 113 full shells' barriers by a mean of 4%, and VASP's r²SCAN from 14 barriers by 1%. In cells four times as large, 9 barriers at charge +1 moved by a mean of 1.4%, and 3 other saddles weren't found again. Real films have rarer and deeper traps, and other defects, than a few small cells do.", "film_alone": {"atoms_in_a_cell": {"Si": 32, "C": 16, "O": 48, "H": 32}, "density_g_per_cm3": 1.85, "r²SCAN_permittivity_at_Γ_as_a_median_of_three_cells": {"static": 3.51, "optical": 2.25}, "gap_at_Γ_eV": {"r²SCAN": 5.6, "r²SCAN+rVV10": 5.43, "PBEsol": 5.04, "HSE06": 6.34, "DD-PBE0": 8.67}}, "definitions": "A cell's barrier is the highest top on the lowest chain of hops found that takes the guest from its lowest site to a site at least 10 Å away, and counts from the lowest site. The search, in r²SCAN, pulled the guest from the low sites in many directions, ran elastic bands between some of them, converged the saddles that mattered, and relaxed to both sides of each. The other methods were run only at the first site and r²SCAN's one or two highest tops, so they can miss their own highest. It's that atom's own barrier, with no field and no other defect. The charge is the whole cell's, and the barrier has no correction for its images. The film's strain energy is that of its atoms as they stand, with the guest taken away, over the untouched film. Its lasting change compares the last site with the first, each emptied and relaxed. Two of the film's atoms count as bonded up to 0.33 Å over their covalent radii's sum, unless both are Si, Ge, B or P and they share two or more N, O or C neighbours. A bond is listed as broken or made only if their distance also changes by over 0.5 Å, and a metal's contacts with metals, Si or Ge aren't listed.", "this_charge's_mean_energy_over_the_stablest_at_mid-gap_eV": {"r²SCAN": 0.0, "HSE06": 0.0}, "mean_barrier_eV": {"r²SCAN": 1.5, "r²SCAN+rVV10": 1.5, "PBEsol": 1.47, "HSE06": 1.48, "DD-PBE0": 1.53}, "methods_spread_percent_of_r²SCAN's": 4, "methods_agree_on_the_cells'_order": true, "rates": {"about": "log₁₀ of the rate a second of such a move, from each method's mean barrier, with an assumed prefactor of 10¹³ a second, no field, and the film and the charge unchanged. An error of 0.2 eV is 1.5 powers of ten at 400 °C.", "100 °C": {"r²SCAN": -7.3, "r²SCAN+rVV10": -7.3, "PBEsol": -6.9, "HSE06": -7.0, "DD-PBE0": -7.7, "r²SCAN's_slowest_and_fastest_cells": [-9.4, -3.8]}, "400 °C": {"r²SCAN": 1.8, "r²SCAN+rVV10": 1.8, "PBEsol": 2.0, "HSE06": 1.9, "DD-PBE0": 1.5, "r²SCAN's_slowest_and_fastest_cells": [0.6, 3.7]}}, "by_cell": {"cell 1": {"search": "162 pulls and 4 bands met 25 sites and 10 converged saddles, in 4,736 force calls, of which the last 3,714 gained little or nothing.", "barrier_eV": {"r²SCAN": 1.6, "r²SCAN+rVV10": 1.6, "PBEsol": 1.58, "HSE06": 1.59, "DD-PBE0": 1.65}, "r²SCAN": {"lowest_site": {"film's_bonds_changed": "none", "neighbours_Å": "O 2.57, O 2.59, O 2.61, O 2.62, O 2.66, O 2.75, O 2.90, O 3.01, O 3.14", "guest's_Bader_charge_e": 1.71, "cell's_moment_μB": 0, "film's_strain_energy_eV": 1.45, "atoms_within_3.6_Å_of_the_guest_xyz": "O 1.51 0.63 -1.98; O 0.58 1.11 2.26; O -1.37 2.09 -0.75; O -1.75 0.31 1.92; O -0.78 -2.19 -1.30; O 0.95 2.56 0.26; O 1.74 -1.84 -1.42; O 3.01 -0.12 -0.01; Si 2.66 -0.49 -1.57; O -3.12 0.28 -0.21; Si -2.99 -0.53 1.21; Si -0.13 3.18 -0.79; Si -0.74 0.71 3.15; Si 0.49 -2.42 -2.30; Si 1.30 2.55 1.87; C -2.48 -2.31 1.00"}, "highest_top": {"distance_from_the_lowest_site_Å": 7.5, "film's_bonds_changed_since_then": "none", "neighbours_Å": "O 2.30, O 2.50, O 2.50, H 2.65, O 2.75", "guest's_Bader_charge_e": 1.71, "cell's_moment_μB": 0, "film's_strain_energy_eV": 1.94, "atoms_within_3.6_Å_of_the_guest_xyz": "O -0.23 0.33 2.27; O -0.12 1.11 -2.24; O -2.32 0.31 0.87; H 2.46 -0.71 -0.69; O 1.63 2.04 0.84; C 2.45 0.23 -1.27; Si 1.22 0.22 -2.68; Si -1.87 0.50 2.48; O 0.60 -1.27 -2.84; Si 2.95 1.65 -0.10; H -2.51 -2.37 -0.41"}, "hops": [{"top_eV": 0.68, "neighbours_at_the_top_Å": "O 2.45, O 2.45, O 2.50, O 2.55, O 2.89, O 3.09", "next_site_eV": 0.32, "neighbours_there_Å": "O 2.56, O 2.62, O 2.62, O 2.65, O 2.70, O 2.93", "guest_moves_Å": 2.7, "film's_largest_move_Å": 1.3, "lesser_sites_passed": 1}, {"top_eV": 1.43, "neighbours_at_the_top_Å": "O 2.41, O 2.52, O 2.67", "next_site_eV": 0.47, "neighbours_there_Å": "O 2.50, O 2.58, O 2.62, O 2.74, O 2.77, O 3.02, O 3.20", "guest_moves_Å": 4.4, "film's_largest_move_Å": 0.6}, {"top_eV": 1.6, "neighbours_at_the_top_Å": "O 2.30, O 2.50, O 2.50, H 2.65, O 2.75", "next_site_eV": 0.87, "neighbours_there_Å": "O 2.51, O 2.61, O 2.63, O 2.73, H 2.79, O 2.84, O 2.90", "guest_moves_Å": 4.6, "film's_largest_move_Å": 0.9, "lesser_sites_passed": 1}, {"top_eV": 1.53, "neighbours_at_the_top_Å": "O 2.44, O 2.46, H 2.55, O 2.59, H 2.82", "next_site_eV": 0.32, "neighbours_there_Å": "O 2.56, O 2.62, O 2.62, O 2.65, O 2.70, O 2.93", "guest_moves_Å": 3.8, "film's_largest_move_Å": 0.8}], "film's_bonds_changed_at_the_end": "none", "lasting_change_in_the_film_eV": 0.0}}, "cell 2": {"search": "188 pulls and 5 bands met 35 sites and 9 converged saddles, in 5,993 force calls, of which the last 3,714 gained little or nothing.", "barrier_eV": {"r²SCAN": 1.66, "r²SCAN+rVV10": 1.67, "PBEsol": 1.6, "HSE06": 1.62, "DD-PBE0": 1.63}, "r²SCAN": {"lowest_site": {"film's_bonds_changed": "none", "neighbours_Å": "O 2.56, O 2.58, O 2.66, H 2.71, O 2.78, O 2.84, O 2.97", "guest's_Bader_charge_e": 1.74, "cell's_moment_μB": 0, "film's_strain_energy_eV": 1.19, "atoms_within_3.6_Å_of_the_guest_xyz": "O -1.49 1.75 1.12; O 1.34 1.34 -1.76; O 0.24 -0.83 -2.51; H 1.13 -2.46 -0.24; O -2.41 0.93 -1.01; O 2.80 -0.28 -0.38; O 0.85 2.24 1.75; Si 0.60 0.69 -3.13; C 0.66 -3.15 -0.95; Si 2.91 1.17 -1.21; O 2.64 0.53 2.04; Si -2.78 2.01 0.15; H -0.35 -3.40 -0.60; Si -0.64 2.73 2.14; Si 3.33 -0.62 1.14"}, "highest_top": {"distance_from_the_lowest_site_Å": 10.3, "film's_bonds_changed_since_then": "none", "neighbours_Å": "H 2.33, O 2.44, O 2.45, O 2.46, O 2.58", "guest's_Bader_charge_e": 1.68, "cell's_moment_μB": 0, "film's_strain_energy_eV": 1.75, "atoms_within_3.6_Å_of_the_guest_xyz": "H -1.14 0.61 -1.94; O -1.58 -0.11 1.86; O 2.17 -0.89 0.70; O 0.80 0.54 2.26; O 1.05 -2.01 -1.23; C -0.95 -0.21 -2.65; H 0.12 2.89 0.44; Si 0.39 -1.57 -2.70; Si 2.04 -0.60 2.35; Si -0.67 0.72 3.02; H 2.61 1.83 0.21; Si 2.56 -2.07 -0.41; O -2.87 -1.78 0.30; Si -3.08 -0.67 1.47; H -0.61 0.39 -3.51"}, "hops": [{"top_eV": 1.08, "neighbours_at_the_top_Å": "O 2.48, O 2.52, O 2.77", "next_site_eV": 0.86, "neighbours_there_Å": "O 2.53, O 2.53, O 2.59, H 2.60, H 2.73, O 3.14", "guest_moves_Å": 4.7, "film's_largest_move_Å": 0.5}, {"top_eV": 1.53, "neighbours_at_the_top_Å": "O 2.47, O 2.48, H 2.83, O 3.10", "next_site_eV": 1.18, "neighbours_there_Å": "O 2.48, O 2.50, H 2.55, O 2.57, H 2.64, O 2.65, O 2.82", "guest_moves_Å": 6.0, "film's_largest_move_Å": 0.7, "lesser_sites_passed": 2}, {"top_eV": 1.66, "neighbours_at_the_top_Å": "H 2.33, O 2.44, O 2.45, O 2.46, O 2.58", "next_site_eV": 1.17, "neighbours_there_Å": "O 2.46, O 2.47, H 2.60, H 2.61, H 2.62, H 2.65, O 2.87, O 3.17", "guest_moves_Å": 2.9, "film's_largest_move_Å": 0.6}], "film's_bonds_changed_at_the_end": "none", "lasting_change_in_the_film_eV": 0.0}}, "cell 3": {"search": "197 pulls and 7 bands met 23 sites and 11 converged saddles, in 4,886 force calls, until nothing was left to try.", "barrier_eV": {"r²SCAN": 1.24, "r²SCAN+rVV10": 1.24, "PBEsol": 1.22, "HSE06": 1.25, "DD-PBE0": 1.3}, "r²SCAN": {"lowest_site": {"film's_bonds_changed": "none", "neighbours_Å": "O 2.47, O 2.50, O 2.52, O 2.53, O 2.67, O 2.94", "guest's_Bader_charge_e": 1.71, "cell's_moment_μB": 0, "film's_strain_energy_eV": 1.15, "atoms_within_3.6_Å_of_the_guest_xyz": "O 0.65 -2.01 -1.28; O 1.23 1.46 -1.61; O 0.47 0.53 2.41; O -1.91 0.32 1.63; O -1.19 2.11 -1.12; O 2.48 -0.61 1.45; H -0.73 -2.42 1.68; H 1.03 -2.58 1.41; H -2.09 -2.06 -1.09; Si -1.06 0.81 2.95; Si 0.06 2.53 -2.13; C 0.06 -3.08 1.29; Si -0.13 -3.37 -0.56; Si 1.92 -0.11 2.92; Si 2.09 -2.02 -2.12"}, "highest_top": {"distance_from_the_lowest_site_Å": 8.2, "film's_bonds_changed_since_then": "none", "neighbours_Å": "O 2.56, O 2.59, O 2.61, O 2.61, O 2.83", "guest's_Bader_charge_e": 1.74, "cell's_moment_μB": 0, "film's_strain_energy_eV": 1.49, "atoms_within_3.6_Å_of_the_guest_xyz": "O -2.38 -0.02 -0.94; O 1.75 -1.90 0.21; O -1.10 2.11 -1.07; O -1.91 -1.39 1.11; O 0.28 -1.70 2.25; H 1.67 0.65 2.38; Si 1.85 -1.75 1.86; Si -2.13 1.23 -2.01; C 2.50 -0.03 2.16; Si -3.08 -1.21 -0.03; O 2.15 -1.43 -2.24; Si -1.27 -2.18 2.42; Si 2.98 -1.72 -0.89; O 1.21 3.08 -1.30"}, "hops": [{"top_eV": 0.85, "neighbours_at_the_top_Å": "O 2.41, H 2.50, O 2.51, O 2.56, O 3.04", "next_site_eV": 0.58, "neighbours_there_Å": "O 2.46, O 2.60, O 2.63, O 2.67, H 2.80, O 2.82, O 3.01", "guest_moves_Å": 2.7, "film's_largest_move_Å": 0.7}, {"top_eV": 1.01, "top_is": "a site with next to no barrier beside it", "neighbours_at_the_top_Å": "O 2.44, O 2.44, O 2.49, O 2.52, O 2.66, O 2.79, O 2.99", "next_site_eV": 0.63, "neighbours_there_Å": "O 2.49, O 2.57, O 2.64, O 2.74, O 2.78, H 2.83, O 2.85, O 3.11, O 3.16", "guest_moves_Å": 4.4, "film's_largest_move_Å": 0.5, "lesser_sites_passed": 2}, {"top_eV": 1.24, "neighbours_at_the_top_Å": "O 2.56, O 2.59, O 2.61, O 2.61, O 2.83", "next_site_eV": 0.75, "neighbours_there_Å": "O 2.45, O 2.64, O 2.66, O 2.70, O 2.78, O 3.06", "guest_moves_Å": 4.0, "film's_largest_move_Å": 0.6, "lesser_sites_passed": 1}, {"top_eV": 1.19, "neighbours_at_the_top_Å": "O 2.43, O 2.44, O 2.58, O 2.77", "next_site_eV": 0.76, "neighbours_there_Å": "O 2.57, O 2.59, O 2.60, O 2.71, O 2.88, O 2.95", "guest_moves_Å": 3.5, "film's_largest_move_Å": 0.7, "lesser_sites_passed": 1}, {"top_eV": 0.96, "top_is": "a site with next to no barrier beside it", "neighbours_at_the_top_Å": "O 2.50, O 2.60, O 2.75, O 2.78, O 3.19", "next_site_eV": 0.96, "neighbours_there_Å": "O 2.50, O 2.60, O 2.75, O 2.78, O 3.19", "guest_moves_Å": 1.0, "film's_largest_move_Å": 0.2}], "film's_bonds_changed_at_the_end": "none", "lasting_change_in_the_film_eV": 0.0}}}, "run_times": ["further relaxations at one charge, in r²SCAN at the searches' cutoff, in our DFT code, 3 runs (129 atoms): 834 to 1,333 s each on 8 vCPUs (AMD EPYC 9755, Intel Xeon).", "a stretch of the search for hops, in r²SCAN at the searches' cutoff, in our DFT code, 4 runs (129 atoms): 4,093 to 7,393 s each on 16 vCPUs (Intel Xeon, Intel Xeon 6975P-C).", "single points in r²SCAN, with the search for lower states, in our DFT code, 8 runs (128 to 129 atoms): 114 to 733 s each on 8 vCPUs (AMD EPYC, Intel Xeon).", "single points in r²SCAN, then r²SCAN+rVV10, then PBEsol, with the search for lower states, in our DFT code, 9 runs (129 atoms): 81 to 244 s each on 8 vCPUs (AMD EPYC, Intel Xeon).", "single points in HSE06, then DD-PBE0, with the search for lower states, in our DFT code, 9 runs (129 atoms): 15 to 27 s each on one H100.", "relaxations of the film with the guest taken out, in r²SCAN at the searches' cutoff, in our DFT code, 3 runs (128 atoms): 229 to 427 s each on 4 vCPUs (AMD EPYC, Intel Xeon).", "bands that could complete a lower chain, in r²SCAN at the searches' cutoff, in our DFT code (129 atoms): 19 s on one H100."]}